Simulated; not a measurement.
{"formula": "YBiRu2O7", "space_group": "Imma", "property": "magnetic ground state among collinear orders", "method": {"name": "r²SCAN", "program": "dft", "known_error": "On insulators without a U in our tests, it told rightly whether a magnet has a net moment or is an antiferromagnet in 124 of 135, missed measured ordered moments by 0.4 μB on average, and gave an order to 9 of 22 that really have none. Its competing phases and elements may have used one too. Put on one zero, their energies agreed within 0.13 meV per atom in nine of ten, but about one magnetic run in fifty ended in another state."}, "notes": ["The moments are spins alone, and a site's is that within a sphere whose radius is about 0.4 of its atom's shortest bond. That holds only a third to three quarters of a 4d or 5d ion's spin.", "A label such as Ru1 counts that element's sites, in the structure's order.", "The values with spin–orbit coupling rest on a further run, with no atom moved and the spins started along c. All the others leave it out.", "The ground state's band edges weren't searched for again with spin–orbit coupling, so its gap with that may be too wide. The ground state's two gaps alone don't show whether spin–orbit coupling has inverted the bands.", "The magnetic orders were compared without spin–orbit coupling, which is strong on Ru, and can change which is lowest."], "caution": "Some of these results are doubtful; see the notes after them.", "values": {"magnetic_order": "antiferromagnetic", "kind_of_order_is_decided_in_this_method": true, "net_moment_μB_per_formula_unit": 0.0, "site_moments_μB": {"Ru1": [1.06, -1.06], "Ru2": [1.11, -1.11], "O4": [0.06, -0.06, 0.0]}, "with_spin_orbit": {"sizes_of_spin_moments_μB": {"Ru": 1.07}}, "without_it_on_the_same_k_points": {"sizes_of_spin_moments_μB": {"Ru": 1.08}}, "list_of_orders": [{"order": "spins opposed in none of the Ru2–Ru2 pairs at 3.59 Å, all of the Ru1–Ru2 pairs at 3.62 Å, none of the Ru1–Ru1 pairs at 3.64 Å and none at 6.27 Å", "energy_meV_per_magnetic_atom": -71}, {"order": "the ground state's order (spins opposed in all of the Ru2–Ru2 pairs at 3.59 Å, half of the Ru1–Ru2 pairs at 3.62 Å, all of the Ru1–Ru1 pairs at 3.64 Å and none at 6.27 Å)", "energy_meV_per_magnetic_atom": -69}, {"order": "spins opposed in half of the Ru2–Ru2 pairs at 3.59 Å, 3/4 of the Ru1–Ru2 pairs at 3.62 Å, half of the Ru1–Ru1 pairs at 3.64 Å and half at 6.27 Å", "energy_meV_per_magnetic_atom": -69}, {"order": "parallel spins", "energy_meV_per_magnetic_atom": 0}]}, "structure": {"cell": {"a": 7.214, "b": 7.27, "c": 10.26}, "sites": [["Y", "4a", 0, 0, 0], ["Bi", "4c", 0.25, 0.25, 0.25], ["Ru", "4b", 0, 0, 0.5], ["Ru", "4d", 0.25, 0.25, 0.75], ["O", "4e", 0, 0.25, 0.1168], ["O", "4e", 0, 0.25, 0.4214], ["O", "4e", 0, 0.25, 0.8336], ["O", "16j", 0.2101, 0.0437, 0.6234]], "relaxed_in": "r²SCAN", "starting_structure": "a calculated one from the Materials Project"}, "ground_state": {"method": "r²SCAN", "program": "dft", "energy_above_hull_meV_per_atom": 7}, "notes_on_the_results": {"notes": ["By their coarse meshes of k-points, the list's energies can be several meV off.", "One compound that might be among its lowest competing phases, Bi₁₅Ru₁₆O₅₅ (from the Materials Project, space group Cm, with 172 atoms in its primitive cell), went uncalculated, so the energy above the hull may be too low.", "Spins are opposed in all of the Ru2–Ru2 pairs at 3.61 Å and in half of the Ru1–Ru2 pairs at 3.62 Å. The spins form (111) layers 1.1 Å apart, two up and two down.", "This is the lowest state found from 12 collinear starts. The list's distances and energies, per Ru, are from rougher runs with fewer k-points, on the structure relaxed from parallel spins. With the two compared states relaxed and with the full k-points, this state lies 81 meV per Ru below parallel spins. The order that is lowest in the list ends 5.4 meV per Ru above this one. The list leaves out further states, from −69 up.", "In its magnetic order, a distortion shifts atoms by up to 0.09 Å, which is averaged out in the structure that is given. Before that averaging, Ru2 has 6 O (2 at 1.98, 2 at 2.00 and 2 at 2.03 Å); Ru1 has 6 O (2 at 1.98, 2 at 1.99 and 2 at 2.02 Å).", "Without a U, the gap in r²SCAN of a compound with moments on an open d shell can be several times too narrow."]}}